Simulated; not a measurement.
{"formula": "V4GaGeC2", "space_group": "P-6m2", "property": "relaxed structure and formation energy", "method": {"name": "r²SCAN", "program": "dft", "known_error": "On alloys and other crystals with few anions or none in our tests, it missed measured formation enthalpies by 0.05 eV per atom and volumes by 1.5% on average. Its competing phases and elements may have used any of our builds. Put on one zero, their energies agreed within 0.13 meV per atom in nine of ten, but about one magnetic run in fifty ended in another state."}, "notes": ["A learned potential took the relaxation's first steps, and DFT finished it. No distortion of lower symmetry was looked for, except any that an order of spins or orbitals brings, so the crystal may be unstable against one.", "The hull is built from a list of measured and predicted phases of these elements, in the same method. Most of those were relaxed by a learned potential and then loosely by DFT, which in a few left the potential's cell as it was.", "In our tests the cohesive energies of 22 transition metals missed by 0.4 eV per atom on average, and a compound carries its elements' errors in proportion.", "The states at the Fermi level are averaged over about 0.1 eV.", "A label such as V1 counts that element's sites, in the structure's order.", "Our list of phases has no other structure of this formula, so none was compared."], "structure": {"cell": {"a": 2.958, "c": 12.408}, "sites": [["V", "2g", 0, 0, 0.3417], ["V", "2h", "1/3", "2/3", 0.1673], ["Ga", "1a", 0, 0, 0], ["Ge", "1d", "1/3", "2/3", 0.5], ["C", "2i", "2/3", "1/3", 0.2535]], "relaxed_in": "r²SCAN", "before_relaxation": {"source": "a calculated one, made by putting other elements into a structure from the Materials Project or the Crystallography Open Database and relaxing it with the learned potential PET-OMat", "space_group": "P-6m2", "cell": {"a": 2.974, "c": 12.489}, "sites": [["V", "2g", 0, 0, 0.3421], ["V", "2h", "1/3", "2/3", 0.1674], ["Ga", "1a", 0, 0, 0], ["Ge", "1d", "1/3", "2/3", 0.5], ["C", "2i", "2/3", "1/3", 0.2536]]}}, "values": {"formation_energy_eV_per_atom": -0.559, "energy_above_hull_meV_per_atom": 2, "cohesive_energy_eV_per_atom": 5.64, "band_gap_eV": 0.0, "states_at_fermi_level_per_eV_per_atom": 0.43, "unenhanced_sommerfeld_coefficient_mJ_per_K2_per_mol_of_atoms": 1.01, "density_g_per_cm3": 6.54, "volume_Å3_per_atom": 11.75, "magnetic_order": "none", "dimensions_of_bonding": 3, "is_polar": false, "nearest_neighbours_Å": {"V–C": 2.02, "V–Ge": 2.6, "V–Ga": 2.69}, "neighbours": {"V1": "3 C at 2.03 Å, 3 Ge at 2.60 Å and 9 V (3 at 2.76 and 6 at 2.96 Å)", "V2": "3 C at 2.02 Å, 3 Ga at 2.69 Å and 9 V (3 at 2.76 and 6 at 2.96 Å)", "Ga": "6 V at 2.69 Å and 6 Ga at 2.96 Å [anticuboctahedron]", "Ge": "6 V at 2.60 Å and 6 Ge at 2.96 Å [anticuboctahedron]", "C": "6 V (3 at 2.02 and 3 at 2.03 Å) [CV₆ octahedron, angles 86 to 94°]"}, "lowest_mixture_of_other_formulas": [{"formula": "V2GaC", "space_group": "P6_3/mmc", "share_of_atoms": 0.5, "formation_energy_eV_per_atom": -0.586, "structure_is_from": "the Materials Project"}, {"formula": "V2GeC", "space_group": "P6_3/mmc", "share_of_atoms": 0.5, "formation_energy_eV_per_atom": -0.536, "structure_is_from": "the Materials Project"}], "energy_above_that_mixture_meV_per_atom": 2}, "notes_on_the_results": {"notes": ["Through its 3 C, each V shares edges with 3 V, and corners with 9 V (V–C–V 94 to 179°). That count leaves out Ga and Ge.", "The formation energy is relative to bcc V, α-Ga, diamond Ge and graphite.", "No lower state came from starting with parallel or opposed spins."]}, "run_times": {"relaxation_and_ground_state": ["The learned potential PET-OMat, first guess at the structure, which DFT may not use (8 atoms): 13 s on 4 vCPUs (AMD EPYC).", "r²SCAN single point, 13 runs: from 8 s (8 atoms, 432 k-points, light settings) to 43 s (16 atoms, 288 k-points, spin-polarised, light settings) on 4 vCPUs (AMD EPYC), summing to 3.9 min.", "r²SCAN single point, 3 runs (16 atoms, 288 k-points, spin-polarised, light settings): 13 to 23 s each on 16 vCPUs (AMD EPYC), summing to 59 s.", "r²SCAN relaxation (8 atoms, 507 k-points, 5 steps): 21 s on 4 vCPUs (AMD EPYC).", "r²SCAN relaxation (8 atoms, 1,156 k-points, 4 steps): 12 s on 16 vCPUs (AMD EPYC).", "r²SCAN single point with band energies (8 atoms, 676 k-points, bands at 216 k-points): 22 s on 4 vCPUs (AMD EPYC).", "Together these used 38 vCPU-minutes."]}}